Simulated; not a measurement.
{"formula": "MnSi", "space_group": "P2_13", "property": "a structure, formation energy and energy above competing phases from up to four learned potentials", "method": {"name": "a look by learned potentials, starting from the crystal as relaxed in r²SCAN", "program": "UPET 0.3.1; MACE 0.3.16; ASE 3.30", "run_in": "the learned potential PET-OMATPES", "as_run": ["Learned potentials relaxed the crystal again, with its symmetry kept, so the structure and all values here come from their relaxations and not from DFT's. They give no moments and no gap. This is PET-OMATPES's structure."], "in_general": "Up to four learned potentials, and not DFT, relax the crystal, its elements and its likeliest competing phases: PET-MAD 1.6 and PET-OMATPES, which learned r²SCAN, and PET-OMat and MACE-MPA-0, which learned PBE. The first that suits it gives the values. None has dispersion or tells magnetic orders apart. For nine in ten dense, nonmagnetic crystals, volume was within 1% of r²SCAN's, and energy above competing phases within 25 meV per atom. ASE relaxes each structure, and our own scripts compare their energies. A gas is taken as a solid, with a fixed correction to r²SCAN's gas in the potentials that learned that functional.", "caveats": ["In our tests against r²SCAN, PET-OMATPES's formation energies were typically 0.05 eV too low for each Mn (with a scatter of 0.07)."]}, "notes": ["potential | learned from | space group | volume (Å³ per atom) | formation energy (eV per atom) | height above the lowest mixture (meV per atom)", "In our tests against r²SCAN, PET-OMATPES's formation energies were typically 0.05 eV too low for each Mn (with a scatter of 0.07).", "Fixed settings of the potentials' relaxations of a crystal and its competing phases, unless a run says otherwise: BFGS moves the atoms and the cell together, in steps of up to 0.15 Å, until the forces are under 0.003 eV/Å or ten energies in a row lie within 0.04 meV per atom. It stops after 300 steps, or fewer in a cell of over 20 atoms, and has then settled only if its energy moved by under 2 meV per atom in the last fifth of those steps."], "caution": "Some of these results are doubtful; see the notes after them.", "values": {"volume_in_a_learned_potential_at_its_own_relaxed_structure_in_Å³_per_atom": 11.27, "formation_energy_in_a_learned_potential_at_its_own_relaxed_structures_in_eV_per_atom": -0.386, "energy_above_competing_phases_in_a_learned_potential_at_its_own_relaxed_structures_in_meV_per_atom": -10}, "structure": {"cell": {"a": 4.556}, "sites": [["Mn", "4a", 0.1109, 0.1109, 0.1109], ["Si", "4a", 0.4047, 0.4047, 0.4047]], "relaxed_in": "r²SCAN", "starting_structure": "a measured one from the Crystallography Open Database"}, "notes_on_the_results": {"notes": ["Learned potentials relaxed the crystal again, with its symmetry kept, so the structure and all values here come from their relaxations and not from DFT's. They give no moments and no gap. This is PET-OMATPES's structure.", "Relaxed MnSi: space group P2_13, 8 atoms in the primitive cell, 11.27 Å³ per atom, 6.12 g/cm³", "{\"group\": \"P2_13\", \"cell\": {\"a\": 4.484}, \"sites\": [[\"Mn\", \"4a\", 0.1136, 0.1136, 0.1136], [\"Si\", \"4a\", 0.4042, 0.4042, 0.4042]]}", "Neighbours: Mn has 7 Si (1 at 2.26, 3 at 2.36 and 3 at 2.51 Å) and 6 Mn at 2.75 Å. Si has 7 Mn (1 at 2.26, 3 at 2.36 and 3 at 2.51 Å). The shortest Si–Si distance is 2.77 Å.", "PET-OMATPES | r²SCAN | P2_13 | 11.27 | −0.386 | −10", "PET-OMat | PBE | P2_13 | 11.56 | −0.450 | −69", "MACE-MPA-0 | PBE | P2_13 | 11.77 | −0.470 | −67", "Each potential's energies are on its own scale. It relaxed the elements too, and the listed phases that were likeliest to compete: 8 compounds of other formulas. In PET-OMATPES the energy above these competing phases is −10 meV per atom, which is the height above the mixture.", "PET-MAD is left out, since it learned from calculations without spin. Given the above, the following numbers count as no result, and can be far off. PET-MAD gave a volume of 11.02 Å³ per atom, a formation energy of −0.449 eV per atom and a height of −60 meV per atom above the lowest mixture.", "In PET-OMATPES, the lowest mixture is 52% Mn₅Si₃ (from the Materials Project, space group P6_3/mcm) and 48% Mn₄Si₇ (from our own calculations, space group C2/m, relaxed from Cm), by atoms. In PET-OMat, MACE-MPA-0 and PET-MAD, it is 52% Mn₅Si₃ (from the Materials Project, space group P6_3/mcm) and 48% Mn₁₁Si₁₉ (from the Materials Project, space group P-4n2), by atoms.", "Relaxing the crystal took 5 steps in PET-OMATPES (from PET-OMat's result), 6 steps in PET-OMat and 5 steps in MACE-MPA-0."]}, "run_times": {"this_calculation": ["The learned potentials MACE-MPA-0, PET-MAD, PET-OMat and PET-OMATPES, relaxation in each, 13 runs: from 17 s (3 atoms) to 81 s (120 atoms) on 4 vCPUs, summing to 8.1 min."]}}